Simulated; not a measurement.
{"formula": "YMgCu10", "space_group": "Pmmm", "property": "optical response and colour of a metal", "method": {"name": "r²SCAN", "program": "dft", "known_error": "In our tests on 21 metals, its reflectance near 633 nm missed the measured one by 4 percentage points in the median, but by 19 to 28 in copper, TiN and AuAl₂, and in an earlier test by 38 in VN."}, "notes": ["The spectrum is that of independent particles, without local fields or spin–orbit coupling. The free electrons' damping isn't calculated, but taken as 0.1 eV. The transitions between bands are smeared by 0.1 eV, and their lifetimes, which would smooth peaks and dips, are left out.", "A reflectance is a flat surface's at normal incidence, and the colour is that of its mirror reflection in daylight. They and ε are means over polarisations. The film is free-standing and has that mean ε, and the sunlight is AM1.5G. The sphere is far smaller than the wavelength, and a value for a range is a mean over photon energy.", "r²SCAN puts the filled d bands of Cu too high, so any transitions from them begin too low, in a true metal by some tenths of an eV.", "The lowest plasmon is taken as the first energy at which ε₁ rises through zero with an ε₂ under 2, or under 5 if that zero is sharp. The strongest peak of energy loss can lie far higher. Over 8 eV ε₁ often grazes zero, so the plasmon can be many eV wide, and another zero could have counted. Its energy hasn't been tested against measurement."], "structure": {"cell": {"a": 4.041, "b": 4.912, "c": 8.493}, "sites": [["Y", "1a", 0, 0, 0], ["Mg", "1g", 0, 0.5, 0.5], ["Cu", "1d", 0.5, 0, 0.5], ["Cu", "1f", 0.5, 0.5, 0], ["Cu", "2q", 0, 0, 0.3424], ["Cu", "2r", 0, 0.5, 0.1786], ["Cu", "4v", 0.5, 0.2489, 0.2516]], "relaxed_in": "r²SCAN", "starting_structure": "a calculated one from the Alexandria database"}, "values": {"unscreened_plasma_energy_of_free_electrons_eV": 5.64, "least_unscreened_plasma_energy_over_polarisations_eV": 4.66, "polarisation_of_plasmon_and_onset": "along a", "lowest_plasmon_eV": 8.34, "interband_onset_eV": null, "reflectance_percent": {"450 nm": 56, "550 nm": 65, "633 nm": 69, "650 nm": 71}, "permittivity_at_633_nm": {"ε1": -11, "ε2": 11}, "interband_ε2": {"0.5 eV": 116, "0.75 eV": 66, "1 eV": 37, "1.25 eV": 23, "1.5 eV": 13, "2 eV": 11, "3 eV": 9.0, "5 eV": 4.3}, "plasmonic_quality_−ε1/ε2_at_633_nm": 0.99, "colour_CIELAB": {"L*": 85, "a*": 1, "b*": 8, "C*": 8}, "sunlight_absorbed_by_an_opaque_piece_percent": 25, "daylight_through_a_10_nm_film_percent": 35, "width_of_hyperbolic_range_eV": 0.0, "absorption_of_a_small_sphere_in_water_um2_per_um3": {"400 to 700 nm": 23, "700 to 1350 nm": 2.7}, "mean_interband_ε2_from_800_to_2500_nm": 45}, "ground_state": {"method": "r²SCAN", "program": "dft", "energy_above_hull_meV_per_atom": 31, "magnetic_order": "none"}, "notes_on_the_results": {"notes": ["The free electrons' plasma energy is 5.64 eV (6.7 along a, 4.7 along b and 5.4 along c). The plasmon is given for light polarised along a, where the crystal conducts best. With the transitions between bands, the lowest plasmon lies at 8.34 eV, where that polarisation's ε₁ rises through zero and ε₂, with the free electrons' part, is 1.9.", "For light polarised along a, the ε₂ of the transitions between bands is already over 1 at 0.3 eV, the lowest energy that is looked at, so no onset is given. A clear window, in which it stays under 1 just above the plasmon, is looked for only where the plasmon lies under 5 eV.", "The absorption of a small sphere of it in water has no strong, clear peak between 0.5 and 5 eV, but rises to 101 μm² per μm³ by 5 eV. The sphere's plasmon needs ε₁ near −3.5 and a small ε₂."]}, "run_times": {"this_property": ["r²SCAN single point with independent-particle optics (12 atoms, 378 k-points, 189-point k-mesh for the optics, 166 bands, k·p interpolation between the k-points): 2.1 min on 4 vCPUs (AMD EPYC)."]}}